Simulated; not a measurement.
{"formula": "Li2SbPO2F6", "space_group": "P1", "property": "Bader charges", "method": {"name": "r²SCAN, with Bader's analysis of the density", "program": "our DFT code", "known_error": "In our tests on over 100 crystals, our DFT code's and VASP's mean charges of an element differed by 0.01 e in the median, and by about 0.3 e at most, in perchlorates, where our DFT code's match a calculation with all the electrons."}, "notes": ["Sites are numbered by element in the order of the structure's list, and are given only where an element's atoms differ by 0.05 e or more.", "A Bader charge is not an oxidation state: in a salt it's usually smaller, and in an alloy it also counts how the atoms share the space.", "Our own script averages the atoms' charges, and gives any maximum of the density on a bond between two like atoms of a non-metal or metalloid to those atoms.", "The values leave out spin–orbit coupling.", "The remaining notes are on the crystal's structure and ground state.", "The gap of a halide in r²SCAN is typically 25 to 35% too narrow, by our tests."], "structure": {"cell": {"a": 5.305, "b": 7.872, "c": 8.089, "alpha": 93.24, "beta": 94.39, "gamma": 94.17}, "sites": [["Li", "1a", 0, 0, 0], ["Li", "1a", 0.0284, 0.5973, 0.5704], ["Li", "1a", 0.2658, 0.3468, 0.2496], ["Li", "1a", 0.55, 0.0577, 0.0415], ["Sb", "1a", 0.5053, 0.8774, 0.7021], ["Sb", "1a", 0.7717, 0.2167, 0.4007], ["P", "1a", 0.3244, 0.7823, 0.2725], ["P", "1a", 0.8866, 0.3436, 0.8458], ["O", "1a", 0.2287, 0.7662, 0.4388], ["O", "1a", 0.512, 0.9226, 0.2413], ["O", "1a", 0.7923, 0.1696, 0.8849], ["O", "1a", 0.9423, 0.3761, 0.6726], ["F", "1a", 0.0346, 0.1423, 0.2124], ["F", "1a", 0.0924, 0.7793, 0.1413], ["F", "1a", 0.1288, 0.3987, 0.9642], ["F", "1a", 0.2817, 1.0014, 0.8895], ["F", "1a", 0.2841, 0.6839, 0.7503], ["F", "1a", 0.4223, 0.6073, 0.2159], ["F", "1a", 0.467, 0.3361, 0.462], ["F", "1a", 0.5764, 0.255, 0.1833], ["F", "1a", 0.7032, 0.8505, 0.9175], ["F", "1a", 0.7099, 0.475, 0.9092], ["F", "1a", 0.7395, 0.7139, 0.6112], ["F", "1a", 0.9613, 0.4341, 0.3588]], "relaxed_in": "r²SCAN", "starting_structure": "a calculated one from the Alexandria database"}, "values": {"mean_charges_e": {"Li": 0.92, "Sb": 2.2, "P": 3.91, "O": -1.56, "F": -0.8}, "charges_of_unlike_sites_e": {"F1": -0.84, "F2": -0.84, "F3": -0.84, "F4": -0.84, "F5": -0.74, "F6": -0.83, "F7": -0.78, "F8": -0.79, "F9": -0.78, "F10": -0.82, "F11": -0.78, "F12": -0.77}, "mean_basin_volumes_Å3": {"Li": 3.1, "Sb": 20.1, "P": 2.9, "O": 17.6, "F": 16.2}}, "ground_state": {"method": "r²SCAN", "program": "our DFT code", "energy_above_hull_meV_per_atom": 41, "magnetic_order": "none"}, "notes_on_the_results": {"notes": ["The basins leave out 4% of the cell, where the density is under 0.001 electrons per bohr³."]}, "run_times": {"this_property": ["Our DFT code, r²SCAN single point with Bader charges (24 atoms, 112 k-points): 34 s on 16 vCPUs (Intel Xeon)."]}}